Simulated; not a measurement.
{"formula": "Tl2PdSe2", "space_group": "Pbam", "property": "surface energy and work function", "of": {"face": "(1 1 0)", "termination": "Tl, with Se at 1.32 Å beneath it as cut"}, "method": {"name": "r²SCAN+rVV10 on a slab", "program": "dft", "known_error": "In our r²SCAN tests, work functions were 0.2 eV too low on average and up to 0.7 (37 faces of 16 crystals), and five elements' mean surface energies within 21% of measurement; compounds' are untested."}, "notes": ["The surface stress is rough: in our test on one face of a metal, it went from 0.8 to 1.9 N/m with the mesh and the thickness.", "The cut isn't flat, but goes round some atoms.", "The slab is bare and stoichiometric. A learned potential (PET-OMat) chose its cut and starting positions, from which r²SCAN+rVV10 relaxed it. A reconstruction may have been missed, and no other thickness was tried.", "The values leave out spin–orbit coupling."], "caution": "Some of these results are doubtful; see the notes after them.", "structure": {"cell": {"a": 6.035, "b": 11.373, "c": 3.695}, "sites": [["Tl", "4g", 0.1131, 0.347, 0], ["Pd", "2a", 0, 0, 0], ["Se", "4h", 0.1795, 0.1124, 0.5]], "relaxed_in": "r²SCAN+rVV10", "starting_structure": "a calculated one from the Materials Project", "slab": {"atoms": 30, "thickness_A": 16.0, "surface_cell": {"a": 3.69, "b": 12.88, "gamma": 90.0}}}, "values": {"surface_energy_J_per_m2": 0.47, "work_function_eV": 3.7, "tensile_surface_stress_averaged_over_directions_N_per_m": 0.6, "outer_atoms_move_out_from_slab_middle_A": {"Tl": -0.24}}, "ground_state": {"method": "r²SCAN+rVV10", "program": "dft", "energy_above_hull_meV_per_atom": 0, "magnetic_order": "none"}, "notes_on_the_results": {"notes": ["Relaxing moves Tl atoms by up to 1.0 Å, so the values are of a face that has rearranged, and may no longer end as it was cut.", "The cut breaks 25.2 Tl–Se (3.24 to 3.27 Å) bonds per nm², besides 8.4 Tl–Tl (3.74 Å) contacts, for the two new faces together.", "Another cut of this face gives 0.4 J/m².", "The remaining notes are on the crystal's structure and ground state.", "The ground state's bands, in r²SCAN+rVV10, touch or overlap only slightly, and that functional can close a real gap.", "Spin–orbit coupling takes the ground state's density of states at the Fermi level from 0.08 to 0.12 per eV per atom."]}, "run_times": {"this_property": ["The learned potential PET-OMat, first guess at the structure, which DFT may not use (10 atoms): 11 s on 4 vCPUs (AMD EPYC).", "The learned potential PET-OMat, screening and relaxations of candidate slabs, 3 runs (at most 112 atoms): from 18 s (1 face) to 6.4 min (14 faces) on 16 vCPUs (AMD EPYC), summing to 7.7 min.", "r²SCAN+rVV10 relaxation in a fixed cell, 5 runs (cell with vacuum): from 17 s (10 atoms, 60 k-points, 4 steps) to 2.1 min (30 atoms, 40 k-points, 6 steps) on 16 vCPUs, summing to 5.8 min.", "r²SCAN+rVV10 single point, 8 runs: from 11 s (10 atoms, 135 k-points, cell with vacuum) to 48 s (10 atoms, 975 k-points) on 16 vCPUs, summing to 4.2 min.", "r²SCAN+rVV10 single point with band energies (10 atoms, 135 k-points, bands at 26 k-points, cell with vacuum): 26 s on 16 vCPUs (Intel Xeon).", "Together these used 4.9 vCPU-hours.", "These runs were for 5 cuts of its faces together."]}}